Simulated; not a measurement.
{"formula": "Li3Cr3TiO8", "space_group": "R-3m", "property": "relaxed structure and formation energy", "method": {"name": "r²SCAN+U (U = 1 eV on Cr and 1.4 eV on Ti)", "program": "dft", "known_error": "On oxides and halides with a U in our tests, it missed measured formation enthalpies by 0.03 eV per atom and volumes by 1% on average. Its competing phases and elements may have used any of our builds. Put on one zero, their energies agreed within 0.13 meV per atom in nine of ten, but about one magnetic run in fifty ended in another state."}, "notes": ["A learned potential took the relaxation's first steps, and DFT finished it. No distortion of lower symmetry was looked for, except any that an order of spins or orbitals brings, so the crystal may be unstable against one.", "The hull is built from a list of measured and predicted phases of these elements, in the same method. Most of those were relaxed by a learned potential and then loosely by DFT, which in a few left the potential's cell as it was.", "The energies of the metals with a U, and of O₂, F₂ and Cl₂, each have a shift that is fitted to measured formation enthalpies.", "A label such as O1 counts that element's sites, in the structure's order.", "The formation energy is relative to bcc Li, Cr's fitted energy, Ti's fitted energy and O₂'s fitted energy.", "The relaxed crystal is itself among the listed phases, one from the Materials Project.", "Its gap is called direct or indirect in the zone of the magnetic cell, which is twice as large as the crystal's primitive cell and folds its bands.", "In our tests on oxides, the gap in r²SCAN with a U missed measured ones by 0.5 eV on average, and was about as often too wide as too narrow.", "r²SCAN+U can choose the wrong magnetic order, or give one to a crystal that really has none."], "caution": "Some of these results are doubtful; see the notes after them.", "values": {"formation_energy_eV_per_atom": -2.545, "energy_above_hull_meV_per_atom": 45, "band_gap_eV": 2.68, "gap_is_direct": false, "least_direct_gap_eV": 2.78, "density_g_per_cm3": 4.1, "volume_Å3_per_atom": 9.52, "magnetic_order": "antiferromagnetic", "kind_of_order_is_decided_in_this_method": true, "net_moment_μB_per_formula_unit": 0.0, "dimensions_of_bonding": 3, "is_polar": false, "nearest_neighbours_Å": {"Ti–O": 1.95, "Cr–O": 2.0, "Li–O": 2.15}, "neighbours": {"Li": "6 O at 2.15 Å [LiO₆ octahedron, angles 83 to 97°]", "Cr": "6 O (2 at 2.00 and 4 at 2.01 Å) [CrO₆ octahedron, angles 84 to 96°]", "Ti": "6 O at 1.95 Å [TiO₆ octahedron, angles 86 to 94°]", "O1": "3 Cr at 2.00 Å and 3 Li at 2.15 Å", "O2": "1 Ti at 1.95 Å, 2 Cr at 2.01 Å and 2 Li at 2.15 Å"}, "shortest_distances_of_other_pairs_Å": {"Li–Li": 2.92, "Cr–Cr": 2.92, "Cr–Ti": 2.92, "Li–Cr": 2.95, "Li–Ti": 2.95}, "lowest_mixture_of_other_formulas": [{"formula": "LiCrO2", "space_group": "R-3m", "share_of_atoms": 0.533, "formation_energy_eV_per_atom": -2.41, "structure_is_from": "the Materials Project"}, {"formula": "LiCrTiO4", "space_group": "Imma", "share_of_atoms": 0.467, "formation_energy_eV_per_atom": -2.797, "structure_is_from": "the Materials Project"}], "energy_above_that_mixture_meV_per_atom": 45}, "structure": {"cell": {"a": 5.832, "c": 14.541}, "sites": [["Li", "9d", 0.5, 0, 0.5], ["Cr", "9e", 0.5, 0, 0], ["Ti", "3a", 0, 0, 0], ["O", "6c", 0, 0, 0.2588], ["O", "18h", 0.1623, 0.8377, 0.0725]], "relaxed_in": "r²SCAN+U (U = 1 eV on Cr and 1.4 eV on Ti)", "before_relaxation": {"source": "a calculated one from the Materials Project", "space_group": "R-3m", "cell": {"a": 5.931, "c": 14.813}, "sites": [["Li", "9d", 0.5, 0, 0.5], ["Cr", "9e", 0.5, 0, 0], ["Ti", "3a", 0, 0, 0], ["O", "6c", 0, 0, 0.259], ["O", "18h", 0.1613, 0.8387, 0.072]]}}, "notes_on_the_results": {"notes": ["Through its 6 O, Li shares edges with 4 Li, 4 Cr and 2 Ti, and corners with 6 Cr. Through its 6 O, Cr shares edges with 4 Li, 4 Cr and 2 Ti, and corners with 6 Li. Through its 6 O, Ti shares edges with 6 Li and 6 Cr.", "Another structure of this formula, one from the Materials Project in space group C2/m, lies 2 meV per atom above the crystal, which counts as a tie, and has nearly the same volume.", "In its magnetic order, a distortion shifts atoms by up to 0.02 Å, which is averaged out in the structure that is given.", "Occupations of the d shells' natural orbitals, out of 1 for each spin, with U = 1 eV on Cr and 1.4 eV on Ti: Cr, majority 0.99, 0.98 × 2, 0.31, 0.30 and minority 0.24 × 2, 0.10 × 2, 0.09; Ti, 0.32, 0.31, 0.17 × 2, 0.16 in both spins."]}, "run_times": {"relaxation_and_ground_state": ["r²SCAN+U single point, 3 runs (15 atoms, spin-polarised): from 6 s (4×4×4 k-mesh, light settings) to 13 s (320 k-points) on 4 vCPUs (AMD EPYC), summing to 27 s.", "r²SCAN+U single point, 4 runs (30 atoms, 32 k-points, spin-polarised, light settings): 7 to 8 s each on 16 vCPUs (AMD EPYC), summing to 29 s.", "r²SCAN+U single point (30 atoms, 150 k-points, spin-polarised): 4 s on one H100 GPU.", "r²SCAN+U relaxation, 2 runs (15 atoms, 4×4×4 k-mesh, spin-polarised): 13 s (8 steps) and 23 s (6 steps) on 4 vCPUs.", "r²SCAN+U relaxation (30 atoms, 36 k-points, spin-polarised, 6 steps): 5 s on one H100 GPU.", "r²SCAN+U single point, 3 runs (light settings): from 9 s (15 atoms, 4×4×4 k-mesh) to 25 s (30 atoms, 32 k-points, spin-polarised) on 4 vCPUs (Intel Xeon), summing to 51 s.", "r²SCAN+U single point (30 atoms, 32 k-points, spin-polarised, light settings): 11 s on 16 vCPUs (Intel Xeon).", "r²SCAN+U single point with band energies (30 atoms, 150 k-points, bands at 96 k-points, spin-polarised): 86 s on 16 vCPUs (AMD EPYC).", "r²SCAN+U single point with band energies (30 atoms, 150 k-points, bands at 35 k-points, spin-polarised): 5 s on one H100 GPU.", "Together these used 41 vCPU-minutes and 14 s of an H100."]}}